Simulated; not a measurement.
{"property": "core-level binding energies and their shifts (XPS)", "surface": "bare AlN(10-10)", "species": "CF2 (difluorocarbene), adsorbed whole. Its C is bonded to 1 Al and 1 N of the surface.", "structure_from": "r²SCAN+rVV10 in our DFT code relaxed it, after a search with a learned potential. It's the lowest structure found in which the adsorbate stays whole, but the search also met a lower product of a reaction. In that functional it lies at -2.72 eV from the clean slab and the free adsorbate.", "series": ["Core levels after adsorption of CF2 on the bare nonpolar faces of hexagonal semiconductors, changing the compound", "Core levels after adsorption of CF2 on AlN(10-10), changing how the surface is ended"], "slab": "The slab was cut from the bulk crystal, with 4 bilayers and a bare, relaxed back. The lowest 2 are held. Here its cell has 48 Al, 48 N, C and 2 F in all, on 0.93 nm², which makes 1.08 of the added species per nm².", "definition": "A binding energy is the energy that takes one electron out of that atom's core shell, with the other electrons relaxed and the nuclei held, as in the main line of an X-ray photoelectron spectrum (XPS). It counts from the clean face's vacuum level, with the substrate's own lines held where they are on the clean face, as spectra are aligned in practice. A measured spectrum counts from the sample's Fermi level, and so lies several eV lower, so it's the distances between the lines here, the substrate's included, that compare with one. A shift is this line less the other, so that a positive one is a higher binding energy. Its initial-state part is the change in the depth of the shell's Kohn–Sham level without a hole, and its final-state part is the rest, which is negative where the hole is better screened. Satellites, multiplets and vibrations are left out.", "method": "Plane-wave PAW DFT in VASP 6.6.1, in r²SCAN, HSE06 and PBEsol, all on that one structure, with a cutoff of 450 eV, real-space projectors, Gaussian smearing of 0.05 eV, the Γ point, and the Coulomb kernel cut off across the vacuum. The PAW files are Al_GW, N_GW, C and F. Each energy is the difference of two self-consistent total energies, with and without the hole (ΔSCF). The hole is spherical and has no spin, and the rest of the core is frozen. The runs have no spin. The electron leaves the slab. Our own classical correction turns the thin slab, with a hole in every cell, into a thick solid with one hole. It treats the hole as a charge in a layered dielectric (after Komsa and Pasquarello, Phys. Rev. Lett. 110, 095505, 2013), whose permittivity is the slab's own answer to a field in r²SCAN. With a hole the bands' fillings are held, with few or no empty bands, so VASP's warnings of too few bands and of their order are expected. The energy is minimised until a step gains under 3 meV, or for at most 16 steps (twice, if those still gain over 30), in PBEsol from the ground state's orbitals, and then in each other functional from the last one's. That aims at the state which grows out of the ground state, though where the hole pulls an empty level down, electrons can drift into it. Charges are Bader's, from critic2, and count the hole's own. They're only a rough guide to a shift, since a hole makes its atom's basin swell, and the border between two atoms of one element moves easily. So a species' gain of Bader electrons overstates what the hole draws from the slab, most of all where its atom is bonded to the surface. A bond here is a distance within about 0.4 Å of the sum of two covalent radii.", "scale": "The calculation gives only differences, so each functional is made to match one measured line of each element, which no shift depends on: C 1s at 290.84 eV in CH4 gas (as given by Wang and Chong, 2025); F 1s at 694.31 eV in HF gas (as given by Beach, 1985); Al 2p3/2 at 72.7 eV from the Fermi level in aluminium (as given by Preobrajenski et al., 2021), with HSE06 made to match r²SCAN on AlCl3 gas instead; N 1s at 405.52 eV in NH3 gas (as given by Jana and Herbert, 2023). ", "known_errors": "Our lab check was on OH, water and small molecules on oxides, half of them on TiO₂. r²SCAN missed 14 measured shifts between two lines of one element in one sample by 0.30 eV on average, or 11% of their mean size (HSE06 by 0.31 eV and PBEsol by 0.29 eV), and by 1.1 at most, and had the right sign in 14 of the 14 of 0.2 eV or more. It missed 4 distances between lines of unlike elements by 0.34 eV on average, or 0.16% (HSE06 by 0.26 eV and PBEsol by 0.53 eV), and by 0.5 at most. That met our own marks. It had no case like this one, with such a species on this sort of substrate, so these values' errors may be larger. The scale of Al is set in a metallic crystal, and carries over to other materials less well. On such scales r²SCAN's binding energies of gases were off from measurements by -0.1 to +0.1 eV for Sn, -1.2 to -0.3 eV for Ti, -1.1 to -0.3 eV for Cr, +0.3 to +0.4 eV for Fe and +0.2 to +0.9 eV for Co (at most 0.3%), and no other element was tested. A distance between such a line and another element's has that error too, and shifts between like compounds should be surer. On the molecules by which we chose the PAW files, r²SCAN's shifts differed on average from those of all-electron PySCF, whose whole core relaxes, by 0.05 eV for C (1%; 10 molecules; 0.03 eV in the final-state part alone), 0.03 eV for F (3%; 8 molecules; 0.01 eV in the final-state part alone), 0.15 eV for Al (6%; 6 molecules; 0.09 eV in the final-state part alone) and 0.04 eV for N (1%; 8 molecules; 0.02 eV in the final-state part alone). In tests on a few insulators and semiconductors, a line moved by 0.03 eV on average and 0.16 at most with the holes twice as far apart, at the same coverage (21 holes, in PBEsol); by 0.03 eV on average and 0.10 at most with a thicker slab (9 holes, in PBEsol); by 0.01 eV on average and 0.08 at most with a finer k-mesh (15 holes, in PBEsol); by 0.03 eV on average and 0.13 at most with a cutoff of 600 eV and exact projectors (9 holes, in r²SCAN). Between our thin slabs of one compound, the distance of the substrate's own lines from each other varies by up to about 0.4 eV (0.7 in SrTiO₃). No shift of a surface species from a free molecule was checked against measurements, and such a one also has the error of the face's vacuum level. The lines are for this coverage, and include the field of the species in the other cells. In three PBEsol tests outside metals, a quarter of the coverage moved a line by 0.14 to 0.37 eV, or 14 to 27% of the species' change to the vacuum level. A line also depends on its structure: bonds 0.02 Å shorter moved one molecule's Hf 4f by 0.22 eV.", "substrate": {"about": "Its own lines are of a hole on one atom near the clean slab's middle, which is only 4 Å under its outermost atoms, moved by their initial-state shifts to the mean of that element's atoms there.", "binding_energy_eV": {"Al 2p3/2": {"r²SCAN": 77.53, "HSE06": 77.4, "PBEsol": 77.48}, "N 1s": {"r²SCAN": 401.11, "HSE06": 401.12, "PBEsol": 401.35}}, "electronic_permittivity_in_the_slab's_middle_in_r²SCAN": 4.4, "change_of_the_vacuum_level_from_the_clean_face's_in_r²SCAN_eV": 0.57}, "lines": [{"line": "C 1s", "atom": "C1", "which_is": "C in CF2, bonded to 2 F, and to N and Al of the surface", "atoms_like_it_with_itself": 1, "bond_lengths_ang": {"F": [1.39, 1.39], "surface N": [1.5], "surface Al": [2.14]}, "height_over_the_clean_face's_outermost_heavy_atom_ang": 1.2, "binding_energy_eV": {"r²SCAN": 293.15, "HSE06": 293.31, "PBEsol": 293.21}, "shifts": [{"from": "free CF2's C bonded to 2 F", "eV": {"r²SCAN": -5.05, "HSE06": -5.25, "PBEsol": -4.9}, "initial-state_part_in_r²SCAN_eV": -1.59, "final-state_part_in_r²SCAN_eV": -3.46}], "in_r²SCAN": {"bader_charge_without_and_with_the_hole_e": [0.93, 0.38], "species'_gain_of_bader_electrons_with_the_hole": 0.75, "correction_for_the_hole's_images_already_included_eV": 3.43}}, {"line": "F 1s", "atom": "F2", "which_is": "F in CF2, bonded to C", "atoms_like_it_with_itself": 2, "bond_lengths_ang": {"C": [1.39]}, "height_over_the_clean_face's_outermost_heavy_atom_ang": 2.0, "binding_energy_eV": {"r²SCAN": 690.68, "HSE06": 690.61, "PBEsol": 690.76}, "shifts": [{"from": "free CF2's F bonded to C", "eV": {"r²SCAN": -4.81, "HSE06": -4.86, "PBEsol": -4.76}, "initial-state_part_in_r²SCAN_eV": -2.69, "final-state_part_in_r²SCAN_eV": -2.12}], "in_r²SCAN": {"bader_charge_without_and_with_the_hole_e": [-0.69, 0.04], "species'_gain_of_bader_electrons_with_the_hole": 0.33, "correction_for_the_hole's_images_already_included_eV": 3.58}}, {"line": "Al 2p3/2", "atom": "Al3", "which_is": "surface Al bonded to 3 N, and to C of the species", "atoms_like_it_with_itself": 1, "bond_lengths_ang": {"N": [1.82, 1.91, 1.91], "species C": [2.14]}, "height_over_the_clean_face's_outermost_heavy_atom_ang": 0.0, "binding_energy_eV": {"r²SCAN": 77.52, "HSE06": 77.44, "PBEsol": 77.48}, "shifts": [{"from": "the substrate's own line", "eV": {"r²SCAN": -0.02, "HSE06": 0.03, "PBEsol": 0.0}, "initial-state_part_in_r²SCAN_eV": -0.13, "final-state_part_in_r²SCAN_eV": 0.11}], "in_r²SCAN": {"bader_charge_without_and_with_the_hole_e": [2.35, 2.51], "correction_for_the_hole's_images_already_included_eV": 3.24}}, {"line": "N 1s", "atom": "N4", "which_is": "surface N bonded to 3 Al, and to C of the species", "atoms_like_it_with_itself": 1, "bond_lengths_ang": {"Al": [1.87, 1.96, 1.96], "species C": [1.5]}, "height_over_the_clean_face's_outermost_heavy_atom_ang": 0.1, "binding_energy_eV": {"r²SCAN": 402.58, "HSE06": 402.65, "PBEsol": 402.8}, "shifts": [{"from": "the substrate's own line", "eV": {"r²SCAN": 1.47, "HSE06": 1.52, "PBEsol": 1.45}, "initial-state_part_in_r²SCAN_eV": 1.23, "final-state_part_in_r²SCAN_eV": 0.24}], "in_r²SCAN": {"bader_charge_without_and_with_the_hole_e": [-1.95, -1.55], "correction_for_the_hole's_images_already_included_eV": 3.29}}], "agreement_of_the_functionals": {"shifts_whose_sign_they_agree_on": 3, "shifts_whose_sign_they_disagree_on": 0, "other_shifts_within_0.1_eV_of_zero_in_one_or_more": 1, "their_mean_span": "0.14 eV, or 5% of the shifts' mean size"}, "clean_face's_top_atoms'_binding_energies_in_r²SCAN_eV": ["N bonded to 3 Al, 0.0 Å deep: 400.17", "Al bonded to 3 N, 0.2 Å deep: 78.31", "Al bonded to 4 N, 0.8 Å deep: 77.14", "N bonded to 4 Al, 0.8 Å deep: 401.69"], "structure": {"about": "In Å, with z along the outward normal. The atoms with lines are numbered, and the rest of the species and the slab's nearest atoms follow.", "cell_ang": [[10.556, 0.0, 0.0], [-4.685, 8.773, 0.0], [0.0, 0.0, 21.0]], "atoms": ["C1 0.00 0.00 0.00", "F2 -0.85 -0.72 0.82", "Al3 -0.86 1.61 -1.12", "N4 0.50 -0.93 -1.07", "F 1.07 0.30 0.82", "N -1.72 3.22 -1.13", "Al 1.37 -2.56 -1.28", "N -2.00 0.39 -2.05", "N 0.79 1.88 -2.05", "Al -1.18 -1.28 -2.01", "Al 1.72 0.27 -2.01", "Al -3.36 3.10 -1.89", "Al -0.71 4.51 -1.89", "N 3.33 0.38 -1.20", "N -2.17 -2.55 -1.20", "Al -2.27 0.98 -3.83", "Al 0.45 2.43 -3.83", "Al 1.78 3.25 -1.37", "Al -3.69 0.33 -1.37", "N -0.79 -1.78 -3.80", "N 1.92 -0.33 -3.80", "N 0.40 -3.95 -1.96", "N 3.06 -2.53 -1.96"]}, "run_times": ["the ground state of a slab in VASP, in PBEsol and then r²SCAN and then HSE06, with its answer to a field (99 atoms): 580 s on 16 vCPUs (AMD EPYC).", "a core hole of a slab in VASP, in PBEsol and then r²SCAN and then HSE06, 4 runs (99 atoms): 228 to 306 s each on 16 vCPUs (AMD EPYC, Intel Xeon)."]}